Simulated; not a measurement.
{"formula": "KHg2PdBr8", "space_group": "P-1", "property": "refractive index and optical absorption", "method": {"name": "r²SCAN+rVV10 by independent particles, moved to HSE06's gap, without excitons, local fields, phonons or spin–orbit coupling", "program": "dft", "known_error": "We have no test on magnets, and in our tests on 54 other crystals with direct gaps over 1.2 eV, it missed the refractive index measured below the gap by 3% on average."}, "notes": ["Spin–orbit coupling, which is left out, may change the gap and this spectrum.", "The onsets share the error of HSE06's gap. In our one test on a magnet of a 4d or 5d metal HSE06's gap was about 2 eV wider than the measured one, and in 44 magnetic insulators of 3d metals it missed by 0.7 eV on average.", "The remaining notes are on the crystal's structure and ground state.", "Without a U, the gap in r²SCAN+rVV10 of a compound with moments on an open d shell can be several times too narrow.", "r²SCAN+rVV10 can choose the wrong magnetic order, or give one to a crystal that really has none."], "caution": "Some of these results are doubtful; see the notes after them.", "values": {"refractive_index_at_long_wavelengths": 2.39, "electronic_permittivity": 5.71, "refractive_index_at_589_nm": 2.75, "refractive_index_at_589_nm_by_polarisation": {"at 46° from c": 2.44, "at 51° from b": 2.73, "at 48° from a": 3.05}, "birefringence_at_long_wavelengths": 0.11, "birefringence_at_589_nm": 0.604, "abbe_number": null, "onset_of_direct_absorption_at_1_per_μm_eV": 1.59, "onset_above_band_gap_eV": 0.09, "onset_of_direct_absorption_at_10_per_μm_eV": 1.63, "direct_absorption_at_589_nm_per_μm": 3.1, "efficiency_of_an_ideal_solar_cell_0.5_μm_thick_by_direct_absorption_percent": 27.9}, "structure": {"cell": {"a": 6.65, "b": 6.53, "c": 9.103, "alpha": 111.22, "beta": 92.46, "gamma": 102.19}, "sites": [["K", "1a", 0, 0, 0], ["Hg", "2i", 0.5163, 0.2816, 0.771], ["Pd", "1b", 0, 0, 0.5], ["Br", "2i", 0.0789, 0.6786, 0.2271], ["Br", "2i", 0.2198, 0.884, 0.6667], ["Br", "2i", 0.3071, 0.2767, 0.4854], ["Br", "2i", 0.4942, 0.2815, 0.0876]], "relaxed_in": "r²SCAN+rVV10", "starting_structure": "a calculated one from the Alexandria database"}, "ground_state": {"method": "r²SCAN+rVV10", "program": "dft", "energy_above_hull_meV_per_atom": 47, "magnetic_order": "antiferromagnetic"}, "notes_on_the_results": {"notes": ["Every transition is moved up by 0.83 eV, which makes the least direct gap 1.59 eV, as in HSE06. The band gap in HSE06 is 1.49 eV, and without phonons nothing is absorbed between the two.", "The transition across r²SCAN+rVV10's least direct gap is weak: its Kane energy 2|p|²/m is 0.04 eV, as a mean over polarisations. The first transition at that point whose mean Kane energy is 1 eV or more lies 1.68 eV higher. But absorption is strong just above that gap, so the transition across the least direct gap doesn't describe the edge.", "The polarisations' onsets lie close together: their spread, from where one reaches 1 per μm to where all do, is 0.04 eV.", "Up to 9 eV, the mean ε₂, smoothed by 0.1 eV, has peaks of 2.8 at 1.7 eV, 5.0 at 2.9 eV and 4.7 at 4.5 eV.", "Light of 589 nm lies above the direct gap, so the index there is the real part of a complex one, which we haven't tested and which can change fast with the wavelength. The mean index rises by 0.3257 from 656 to 486 nm, for an Abbe number of 5.4, which doesn't count, since the crystal absorbs at or near those wavelengths.", "Sunlight (AM1.5G) offers 29.2 mA/cm² above the band gap of 1.49 eV, of which a film 500 nm thick on a mirror, with no reflection at its front, absorbs 25.4 by direct transitions. With only the radiative loss of a perfect absorber with that gap, a film's efficiency would be 27.9%. That is as uncertain as the absorption near the edge.", "The shift exceeds the gap that it corrects, so the strength of the absorption near the edge is uncertain. Where that absorption is strong, the index is uncertain too, even at long wavelengths. In a magnet one shift for all transitions is crude, and those within an ion's own shell, which colour many such crystals, are missing. If p, d or f levels of Hg form a band edge, spin–orbit coupling mixes them, which can brighten a weak or forbidden transition, though not one that parity forbids.", "The remaining notes are on the crystal's structure and ground state.", "The crystal's relaxation moved far from the starting structure."]}, "run_times": {"this_property": ["HSE06 single point with band energies (24 atoms, 12 k-points, bands at 10 k-points, spin-polarised): 92 s on 32 vCPUs (Intel Xeon).", "r²SCAN+rVV10 single point with independent-particle optics (24 atoms, 60 k-points, 30-point k-mesh for the optics, 258 bands, k·p interpolation between the k-points, spin-polarised): 3.0 min on 16 vCPUs (Intel Xeon).", "r²SCAN+rVV10 single point with independent-particle optics (24 atoms, 60 k-points, 1 k-point for the optics, 48 empty bands, spin-polarised): 1.9 min on 16 vCPUs (Intel Xeon).", "Together these used 2.1 vCPU-hours."]}}